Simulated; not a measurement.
{"formula": "C22H16O2", "space_group": "P1", "property": "electric field gradients and quadrupole couplings", "method": {"name": "r²SCAN+rVV10", "program": "dft", "known_error": "In our tests on 74 crystals, 83 quadrupole couplings of various elements lay typically 10% from the measured ones, and within 25% four times in five, though small ones can be far off."}, "notes": ["The gradients are for atoms at rest. Vzz is the tensor's principal value of largest size. A coupling is the size of eQVzz/h, for the isotope's tabulated quadrupole moment Q (Stone, IAEA, INDC(NDS)-0833, 2021). A site's number counts its element's sites in the structure's order.", "Our tests had no ²H. Where water or a CH₃, NH₃ or NH₄ group turns, a measured coupling is an average, and can be far smaller.", "The remaining notes are on the crystal's structure and ground state.", "In a crystal of molecules, the gap in r²SCAN+rVV10 was typically 35 to 45% narrower than by G₀W₀ in our tests."], "values": {"sites": {"C1": {"Vzz_1e21_V_per_m2": 3.26, "asymmetry": 0.06}, "C2": {"Vzz_1e21_V_per_m2": 2.71, "asymmetry": 0.19}, "C3": {"Vzz_1e21_V_per_m2": 3.06, "asymmetry": 0.11}, "C4": {"Vzz_1e21_V_per_m2": 3.06, "asymmetry": 0.23}, "C5": {"Vzz_1e21_V_per_m2": 2.84, "asymmetry": 0.1}, "C6": {"Vzz_1e21_V_per_m2": 2.43, "asymmetry": 0.73}, "C7": {"Vzz_1e21_V_per_m2": 2.73, "asymmetry": 0.21}, "C8": {"Vzz_1e21_V_per_m2": -3.77, "asymmetry": 0.36}, "C9": {"Vzz_1e21_V_per_m2": 2.33, "asymmetry": 0.28}, "C10": {"Vzz_1e21_V_per_m2": 2.79, "asymmetry": 0.14}, "C11": {"Vzz_1e21_V_per_m2": 1.84, "asymmetry": 0.75}, "C12": {"Vzz_1e21_V_per_m2": 1.9, "asymmetry": 0.33}, "C13": {"Vzz_1e21_V_per_m2": 2.46, "asymmetry": 0.66}, "C14": {"Vzz_1e21_V_per_m2": -0.72, "asymmetry": 0.51}, "C15": {"Vzz_1e21_V_per_m2": -3.82, "asymmetry": 0.33}, "C16": {"Vzz_1e21_V_per_m2": 3.88, "asymmetry": 0.34}, "C17": {"Vzz_1e21_V_per_m2": 3.9, "asymmetry": 0.33}, "C18": {"Vzz_1e21_V_per_m2": -0.83, "asymmetry": 0.7}, "C19": {"Vzz_1e21_V_per_m2": 2.52, "asymmetry": 0.62}, "C20": {"Vzz_1e21_V_per_m2": -3.78, "asymmetry": 0.32}, "C21": {"Vzz_1e21_V_per_m2": 1.86, "asymmetry": 0.78}, "C22": {"Vzz_1e21_V_per_m2": 2.79, "asymmetry": 0.13}, "C23": {"Vzz_1e21_V_per_m2": 1.88, "asymmetry": 0.3}, "C24": {"Vzz_1e21_V_per_m2": 2.79, "asymmetry": 0.2}, "C25": {"Vzz_1e21_V_per_m2": -3.77, "asymmetry": 0.35}, "C26": {"Vzz_1e21_V_per_m2": 2.88, "asymmetry": 0.13}, "C27": {"Vzz_1e21_V_per_m2": 2.34, "asymmetry": 0.77}, "C28": {"Vzz_1e21_V_per_m2": 2.38, "asymmetry": 0.31}, "C29": {"Vzz_1e21_V_per_m2": 3.02, "asymmetry": 0.12}, "C30": {"Vzz_1e21_V_per_m2": 3.0, "asymmetry": 0.14}, "C31": {"Vzz_1e21_V_per_m2": 3.05, "asymmetry": 0.15}, "C32": {"Vzz_1e21_V_per_m2": 2.95, "asymmetry": 0.25}, "C33": {"Vzz_1e21_V_per_m2": 2.96, "asymmetry": 0.12}, "C34": {"Vzz_1e21_V_per_m2": 2.91, "asymmetry": 0.11}, "C35": {"Vzz_1e21_V_per_m2": 3.4, "asymmetry": 0.02}, "C36": {"Vzz_1e21_V_per_m2": 2.75, "asymmetry": 0.08}, "C37": {"Vzz_1e21_V_per_m2": 3.25, "asymmetry": 0.03}, "C38": {"Vzz_1e21_V_per_m2": 3.14, "asymmetry": 0.08}, "C39": {"Vzz_1e21_V_per_m2": 2.97, "asymmetry": 0.14}, "C40": {"Vzz_1e21_V_per_m2": 3.16, "asymmetry": 0.05}, "C41": {"Vzz_1e21_V_per_m2": 3.09, "asymmetry": 0.04}, "C42": {"Vzz_1e21_V_per_m2": 3.16, "asymmetry": 0.08}, "C43": {"Vzz_1e21_V_per_m2": 2.73, "asymmetry": 0.08}, "C44": {"Vzz_1e21_V_per_m2": 3.03, "asymmetry": 0.14}, "H1": {"Vzz_1e21_V_per_m2": 2.8, "asymmetry": 0.07, "isotope": "2H", "quadrupole_coupling_size_MHz": 0.193, "highest_NQR_line_MHz": 0.149}, "H2": {"Vzz_1e21_V_per_m2": 2.88, "asymmetry": 0.08, "isotope": "2H", "quadrupole_coupling_size_MHz": 0.199, "highest_NQR_line_MHz": 0.153}, "H3": {"Vzz_1e21_V_per_m2": 2.85, "asymmetry": 0.07, "isotope": "2H", "quadrupole_coupling_size_MHz": 0.197, "highest_NQR_line_MHz": 0.151}, "H4": {"Vzz_1e21_V_per_m2": 2.85, "asymmetry": 0.07, "isotope": "2H", "quadrupole_coupling_size_MHz": 0.197, "highest_NQR_line_MHz": 0.151}, "H5": {"Vzz_1e21_V_per_m2": 2.61, "asymmetry": 0.01, "isotope": "2H", "quadrupole_coupling_size_MHz": 0.18, "highest_NQR_line_MHz": 0.136}, "H6": {"Vzz_1e21_V_per_m2": 2.85, "asymmetry": 0.07, "isotope": "2H", "quadrupole_coupling_size_MHz": 0.197, "highest_NQR_line_MHz": 0.151}, "H7": {"Vzz_1e21_V_per_m2": 2.87, "asymmetry": 0.06, "isotope": "2H", "quadrupole_coupling_size_MHz": 0.198, "highest_NQR_line_MHz": 0.152}, "H8": {"Vzz_1e21_V_per_m2": 2.85, "asymmetry": 0.07, "isotope": "2H", "quadrupole_coupling_size_MHz": 0.197, "highest_NQR_line_MHz": 0.151}, "H9": {"Vzz_1e21_V_per_m2": 2.86, "asymmetry": 0.07, "isotope": "2H", "quadrupole_coupling_size_MHz": 0.198, "highest_NQR_line_MHz": 0.152}, "H10": {"Vzz_1e21_V_per_m2": 2.87, "asymmetry": 0.07, "isotope": "2H", "quadrupole_coupling_size_MHz": 0.198, "highest_NQR_line_MHz": 0.152}, "H11": {"Vzz_1e21_V_per_m2": 2.58, "asymmetry": 0.01, "isotope": "2H", "quadrupole_coupling_size_MHz": 0.178, "highest_NQR_line_MHz": 0.134}, "H12": {"Vzz_1e21_V_per_m2": 2.85, "asymmetry": 0.07, "isotope": "2H", "quadrupole_coupling_size_MHz": 0.197, "highest_NQR_line_MHz": 0.151}, "H13": {"Vzz_1e21_V_per_m2": 2.88, "asymmetry": 0.08, "isotope": "2H", "quadrupole_coupling_size_MHz": 0.199, "highest_NQR_line_MHz": 0.153}, "H14": {"Vzz_1e21_V_per_m2": 2.87, "asymmetry": 0.07, "isotope": "2H", "quadrupole_coupling_size_MHz": 0.198, "highest_NQR_line_MHz": 0.152}, "H15": {"Vzz_1e21_V_per_m2": 2.9, "asymmetry": 0.04, "isotope": "2H", "quadrupole_coupling_size_MHz": 0.2, "highest_NQR_line_MHz": 0.152}, "H16": {"Vzz_1e21_V_per_m2": 2.75, "asymmetry": 0.07, "isotope": "2H", "quadrupole_coupling_size_MHz": 0.19, "highest_NQR_line_MHz": 0.145}, "H17": {"Vzz_1e21_V_per_m2": 2.87, "asymmetry": 0.06, "isotope": "2H", "quadrupole_coupling_size_MHz": 0.198, "highest_NQR_line_MHz": 0.151}, "H18": {"Vzz_1e21_V_per_m2": 2.84, "asymmetry": 0.07, "isotope": "2H", "quadrupole_coupling_size_MHz": 0.196, "highest_NQR_line_MHz": 0.151}, "H19": {"Vzz_1e21_V_per_m2": 2.87, "asymmetry": 0.06, "isotope": "2H", "quadrupole_coupling_size_MHz": 0.198, "highest_NQR_line_MHz": 0.152}, "H20": {"Vzz_1e21_V_per_m2": 2.84, "asymmetry": 0.06, "isotope": "2H", "quadrupole_coupling_size_MHz": 0.197, "highest_NQR_line_MHz": 0.15}, "H21": {"Vzz_1e21_V_per_m2": 2.9, "asymmetry": 0.05, "isotope": "2H", "quadrupole_coupling_size_MHz": 0.2, "highest_NQR_line_MHz": 0.153}, "H22": {"Vzz_1e21_V_per_m2": 2.82, "asymmetry": 0.06, "isotope": "2H", "quadrupole_coupling_size_MHz": 0.195, "highest_NQR_line_MHz": 0.149}, "H23": {"Vzz_1e21_V_per_m2": 2.87, "asymmetry": 0.06, "isotope": "2H", "quadrupole_coupling_size_MHz": 0.199, "highest_NQR_line_MHz": 0.152}, "H24": {"Vzz_1e21_V_per_m2": 2.91, "asymmetry": 0.06, "isotope": "2H", "quadrupole_coupling_size_MHz": 0.201, "highest_NQR_line_MHz": 0.153}, "H25": {"Vzz_1e21_V_per_m2": 2.78, "asymmetry": 0.06, "isotope": "2H", "quadrupole_coupling_size_MHz": 0.192, "highest_NQR_line_MHz": 0.147}, "H26": {"Vzz_1e21_V_per_m2": 2.89, "asymmetry": 0.06, "isotope": "2H", "quadrupole_coupling_size_MHz": 0.2, "highest_NQR_line_MHz": 0.153}, "H27": {"Vzz_1e21_V_per_m2": 2.88, "asymmetry": 0.06, "isotope": "2H", "quadrupole_coupling_size_MHz": 0.199, "highest_NQR_line_MHz": 0.152}, "H28": {"Vzz_1e21_V_per_m2": 2.91, "asymmetry": 0.06, "isotope": "2H", "quadrupole_coupling_size_MHz": 0.201, "highest_NQR_line_MHz": 0.154}, "H29": {"Vzz_1e21_V_per_m2": 2.87, "asymmetry": 0.06, "isotope": "2H", "quadrupole_coupling_size_MHz": 0.198, "highest_NQR_line_MHz": 0.152}, "H30": {"Vzz_1e21_V_per_m2": 2.81, "asymmetry": 0.06, "isotope": "2H", "quadrupole_coupling_size_MHz": 0.195, "highest_NQR_line_MHz": 0.149}, "H31": {"Vzz_1e21_V_per_m2": 2.87, "asymmetry": 0.07, "isotope": "2H", "quadrupole_coupling_size_MHz": 0.199, "highest_NQR_line_MHz": 0.152}, "H32": {"Vzz_1e21_V_per_m2": 2.84, "asymmetry": 0.07, "isotope": "2H", "quadrupole_coupling_size_MHz": 0.196, "highest_NQR_line_MHz": 0.15}, "O1": {"Vzz_1e21_V_per_m2": -14.2, "asymmetry": 0.16, "Vzz_axis": "at 89° to its shortest bond (to C)", "isotope": "17O", "quadrupole_coupling_size_MHz": 8.77, "highest_NQR_line_MHz": 2.62}, "O2": {"Vzz_1e21_V_per_m2": 15.0, "asymmetry": 0.15, "Vzz_axis": "at 27° to its shortest bond (to C)", "isotope": "17O", "quadrupole_coupling_size_MHz": 9.3, "highest_NQR_line_MHz": 2.78}, "O3": {"Vzz_1e21_V_per_m2": 15.0, "asymmetry": 0.15, "Vzz_axis": "at 27° to its shortest bond (to C)", "isotope": "17O", "quadrupole_coupling_size_MHz": 9.27, "highest_NQR_line_MHz": 2.77}, "O4": {"Vzz_1e21_V_per_m2": -14.1, "asymmetry": 0.15, "Vzz_axis": "at 89° to its shortest bond (to C)", "isotope": "17O", "quadrupole_coupling_size_MHz": 8.75, "highest_NQR_line_MHz": 2.61}}}, "structure": {"cell": {"a": 8.768, "b": 9.393, "c": 9.775, "alpha": 95.85, "beta": 105.53, "gamma": 99.35}, "sites": [["C", "1a", 0, 0, 0], ["C", "1a", 0.0148, 0.1541, 0.6824], ["C", "1a", 0.0356, 0.655, 0.3028], ["C", "1a", 0.0249, 0.0211, 0.2529], ["C", "1a", 0.062, 0.3417, 0.5401], ["C", "1a", 0.0965, 0.2137, 0.5905], ["C", "1a", 0.108, 0.4805, 0.0921], ["C", "1a", 0.1302, 0.737, 0.7394], ["C", "1a", 0.1411, 0.1032, 0.0276], ["C", "1a", 0.1761, 0.6991, 0.2642], ["C", "1a", 0.174, 0.7123, 0.8862], ["C", "1a", 0.1701, 0.1233, 0.2844], ["C", "1a", 0.2136, 0.6126, 0.1582], ["C", "1a", 0.2227, 0.1354, 0.5547], ["C", "1a", 0.2228, 0.1654, 0.1685], ["C", "1a", 0.2714, 0.1841, 0.4275], ["C", "1a", 0.3164, 0.6754, 0.9509], ["C", "1a", 0.3621, 0.6553, 0.1075], ["C", "1a", 0.3652, 0.141, 0.6855], ["C", "1a", 0.3779, 0.6722, 0.7218], ["C", "1a", 0.4081, 0.2836, 0.444], ["C", "1a", 0.4131, 0.254, 0.8015], ["C", "1a", 0.4286, 0.6605, 0.8685], ["C", "1a", 0.4483, 0.026, 0.6904], ["C", "1a", 0.4546, 0.3329, 0.3241], ["C", "1a", 0.4861, 0.927, 0.1616], ["C", "1a", 0.4822, 0.7879, 0.2001], ["C", "1a", 0.4754, 0.6546, 0.6328], ["C", "1a", 0.5393, 0.2499, 0.922], ["C", "1a", 0.5729, 0.0209, 0.8109], ["C", "1a", 0.5932, 0.0467, 0.2516], ["C", "1a", 0.5856, 0.6362, 0.9251], ["C", "1a", 0.5892, 0.7707, 0.3292], ["C", "1a", 0.6179, 0.1326, 0.9275], ["C", "1a", 0.6303, 0.6323, 0.6919], ["C", "1a", 0.6858, 0.6241, 0.8385], ["C", "1a", 0.6945, 1.0299, 0.3822], ["C", "1a", 0.6933, 0.8912, 0.4208], ["C", "1a", 0.8691, 0.3505, 0.6749], ["C", "1a", 0.904, 0.2231, 0.7262], ["C", "1a", 0.9307, 0.5243, 0.2356], ["C", "1a", 0.9468, 0.4087, 0.5807], ["C", "1a", 0.9404, 0.9606, 0.1127], ["C", "1a", 0.9683, 0.4367, 0.1302], ["H", "1a", 0.0379, 0.0515, 0.7171], ["H", "1a", 0.0873, 0.7276, 0.9442], ["H", "1a", 0.1229, 0.3896, 0.4678], ["H", "1a", 0.1352, 0.4123, 0.0087], ["H", "1a", 0.1653, 0.0194, 0.5236], ["H", "1a", 0.1902, 0.1369, 0.9428], ["H", "1a", 0.2562, 0.8023, 0.316], ["H", "1a", 0.3497, 0.3443, 0.7986], ["H", "1a", 0.4068, 0.9425, 0.0605], ["H", "1a", 0.4133, 0.9391, 0.5993], ["H", "1a", 0.424, 0.5624, 0.1161], ["H", "1a", 0.4297, 0.6625, 0.5199], ["H", "1a", 0.4897, 0.33, 0.5491], ["H", "1a", 0.5741, 0.3372, 1.0127], ["H", "1a", 0.5986, 0.1536, 0.2189], ["H", "1a", 0.5903, 0.6619, 0.3569], ["H", "1a", 0.6349, 0.9298, 0.8141], ["H", "1a", 0.6295, 0.6287, 0.0384], ["H", "1a", 0.7135, 0.1267, 0.0222], ["H", "1a", 0.7089, 0.6226, 0.6241], ["H", "1a", 0.7754, 0.1243, 0.452], ["H", "1a", 0.7751, 0.8763, 0.521], ["H", "1a", 0.807, 0.6067, 0.8848], ["H", "1a", 0.7798, 0.402, 0.7073], ["H", "1a", 0.8214, 0.49, 0.2657], ["H", "1a", 0.8419, 0.1766, 0.7981], ["H", "1a", 0.8288, 0.8816, 0.091], ["H", "1a", 0.8887, 0.3338, 0.0772], ["H", "1a", 0.9182, 0.5063, 0.538], ["H", "1a", 0.9367, 0.949, 0.8903], ["H", "1a", 0.9777, 0.9887, 0.339], ["H", "1a", 1.0087, 0.723, 0.3865], ["O", "1a", 0.0108, 0.7809, 0.6779], ["O", "1a", 0.2324, 0.706, 0.6599], ["O", "1a", 0.3577, 0.2694, 0.1887], ["O", "1a", 0.5728, 0.4241, 0.3298]], "relaxed_in": "r²SCAN+rVV10", "starting_structure": "a measured one from the Crystallography Open Database"}, "ground_state": {"method": "r²SCAN+rVV10", "program": "dft", "energy_above_hull_meV_per_atom": 185, "magnetic_order": "none"}, "notes_on_the_results": {"notes": ["By Löwdin's projections, O1's p orbital along the axis of Vzz holds 1.81 electrons, and the two across it 1.48 each on average; O2's p orbital along the axis of Vzz holds 1.27 electrons, and the two across it 1.69 each on average; O3's p orbital along the axis of Vzz holds 1.27 electrons, and the two across it 1.70 each on average. These counts move charge from anions to cations, so they compare only between sites with like neighbours, and to about 0.03 electron. In our tests such counts followed large changes of a gradient, but not always those of about 10%.", "The remaining notes are on the crystal's structure and ground state.", "Its volume ends 8% smaller than in the measured structure from which it began. The calculation leaves out thermal and zero-point expansion."]}, "run_times": {"this_property": ["r²SCAN+rVV10 single point with electric field gradients (80 atoms, 60 k-points): 83 s on 16 vCPUs (Intel Xeon).", "r²SCAN+rVV10 single point (80 atoms, 60 k-points): 2.9 min on 16 vCPUs (Intel Xeon).", "Together these used 68 vCPU-minutes."]}}